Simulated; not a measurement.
{"formula": "Na3Li3Cr2F12", "space_group": "Ia-3d", "property": "magnetic ground state among collinear orders", "method": {"name": "r²SCAN+U (U = 1 eV on Cr)", "program": "dft", "known_error": "On oxides and halides with a U in our tests, it told rightly whether a magnet has a net moment or is an antiferromagnet in 158 of 184, missed measured ordered moments by 0.3 μB on average, and gave an order to 10 of 11 that really have none. Its competing phases and elements may have used any of our builds. Put on one zero, their energies agreed within 0.13 meV per atom in nine of ten, but about one magnetic run in fifty ended in another state."}, "notes": ["The moments are spins alone, and a site's is that within a sphere whose radius is about 0.4 of its atom's shortest bond.", "In our tests on five chlorides and bromides, the gap in r²SCAN with a U was up to 1.5 eV too narrow. We have tested no fluoride, whose gap may be several eV too narrow."], "caution": "Some of these results are doubtful; see the notes after them.", "values": {"magnetic_order": "ferromagnetic", "kind_of_order_is_decided_in_this_method": false, "net_moment_μB_per_formula_unit": 6.0, "magnetisation_T": 0.3, "site_moments_μB": {"Cr": 2.42}}, "structure": {"cell": {"a": 12.245}, "sites": [["Na", "24c", 0.125, 0, 0.25], ["Li", "24d", 0.375, 0, 0.25], ["Cr", "16a", 0, 0, 0], ["F", "96h", 0.03, 0.0496, 0.6453]], "relaxed_in": "r²SCAN+U (U = 1 eV on Cr)", "starting_structure": "a calculated one from the Materials Project"}, "ground_state": {"method": "r²SCAN+U", "program": "dft", "energy_above_hull_meV_per_atom": 0}, "notes_on_the_results": {"notes": ["The lowest orders that were compared lie within 1 meV per magnetic atom of each other, so in this method the crystal would order only below about 10 K, if at all, unless other pairs of spins couple more strongly.", "The magnetic order is undecided, since the lowest states are too close to rank with confidence. One of them has opposed spins and no net moment, and the values are for another.", "This is the lowest state found from 16 collinear starts. With the full k-points, and relaxed only where that promised a gain, the best other state, in which the share of Cr–Cr pairs that are opposed is all at 5.30 Å and none at 6.12 Å, lies within 0.1 meV per Cr of it. The gap depends on the order: in r²SCAN+U and on the same k-points, another state, with opposed spins and no net moment, has a gap that is 0.12 eV wider."]}}